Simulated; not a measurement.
{"formula": "SrPb2US6", "space_group": "R3", "property": "refractive index and optical absorption", "method": {"name": "r²SCAN with spin–orbit coupling, by independent particles, with the shift that would give HSE06's gap without the coupling, and without excitons, local fields or phonons", "program": "dft", "known_error": "In our tests it missed 15 measured gaps of compounds of Tl, Pb or Bi by 0.4 eV on average, mostly too low, and eight refractive indices were 4% too high."}, "notes": ["Each transition is smeared by 0.1 eV, which limits how well an onset is placed.", "The remaining notes are on the crystal's structure and ground state.", "The ground state's two gaps alone don't show whether spin–orbit coupling has inverted the bands.", "Without spin–orbit coupling, the gap in r²SCAN+rVV10 of a compound of Pb, Bi or Po can be far wider than the real one, as it is in PbTe and Bi₂Te₃.", "With spin–orbit coupling a gap in r²SCAN+rVV10 is usually too narrow, unless the bands are inverted, so it needn't be nearer the real one than the gap without."], "caution": "Some of these results are doubtful; see the notes after them.", "structure": {"cell": {"a": 7.23, "c": 18.391}, "sites": [["Sr", "3a", 0, 0, 0], ["Pb", "3a", 0, 0, 0.2053], ["Pb", "3a", 0, 0, 0.7161], ["U", "3a", 0, 0, 0.5106], ["S", "9b", 0.0037, 0.7241, 0.5982], ["S", "9b", 0.0605, 0.3479, 0.1035]], "relaxed_in": "r²SCAN+rVV10", "starting_structure": "a calculated one from the Alexandria database"}, "values": {"refractive_index_at_long_wavelengths": 2.71, "electronic_permittivity": 7.35, "refractive_index_at_589_nm": 3.17, "refractive_index_at_589_nm_by_polarisation": {"across c": 3.28, "along c": 2.95}, "birefringence_at_long_wavelengths": 0.118, "birefringence_at_589_nm": 0.332, "abbe_number": null, "onset_of_direct_absorption_at_1_per_μm_eV": 1.9, "onset_above_band_gap_eV": 0.12, "onset_of_direct_absorption_at_10_per_μm_eV": 2.48, "direct_absorption_at_589_nm_per_μm": 5.5, "efficiency_of_an_ideal_solar_cell_0.5_μm_thick_by_direct_absorption_percent": 22.8}, "ground_state": {"method": "r²SCAN+rVV10", "program": "dft", "energy_above_hull_meV_per_atom": 87, "magnetic_order": "none"}, "notes_on_the_results": {"notes": ["Every transition is moved up by 1.04 eV, which without the coupling would make the least direct gap 2.13 eV, as in HSE06. The coupling narrows r²SCAN's least direct gap by 0.23 eV, to 0.86 eV, which the shift makes 1.90 eV. It narrows r²SCAN's band gap by 0.25 eV, and the same change turns the 2.03 eV in HSE06 into 1.78 eV.", "The absorption at 589 nm is rough: near that height above the edge, a sum on this k-mesh without the coupling is up to 100% off the converged absorption. The absorption that is given below without the coupling is the converged one.", "All polarisations reach 1 per μm together, at 1.90 eV.", "Up to 9 eV, the mean ε₂, smoothed by 0.1 eV, has peaks of 6.4 at 3.5 eV and 9.9 at 5.9 eV.", "Light of 589 nm lies above the direct gap, so the index there is the real part of a complex one, which we haven't tested and which can change fast with the wavelength. The mean index rises by 0.2804 from 656 to 486 nm, for an Abbe number of 7.8, which doesn't count, since the crystal absorbs at or near those wavelengths.", "Sunlight (AM1.5G) offers 20.2 mA/cm² above the band gap of 1.78 eV, of which a film 500 nm thick on a mirror, with no reflection at its front, absorbs 16.8 by direct transitions. With only the radiative loss of a perfect absorber with that gap, a film's efficiency would be 22.8%. That is as uncertain as the absorption near the edge.", "Without the coupling, by the same functional and shift, absorption would reach 1 per μm at 2.19 eV, which is 0.16 eV above its band gap of 2.03 eV; the spread between polarisations would be 0.17 eV; the index at 589 nm would be 3.09; a film's efficiency would be 16.9%.", "With an empty 5f shell, the real absorption can begin far under HSE06's gap. UO₃'s begins about 1 eV under it (Wei et al., Chem. Sci. 16, 6744, 2025), and uranyl salts absorb from 2.5 eV (Skrodzki et al., Sci. Rep. 8, 11629, 2018), though our HSE06 gives UO₂F₂ a gap of 5.0 eV. The shift exceeds the unshifted direct gap with the coupling, so the strength of the absorption near the edge is uncertain. r²SCAN misplaces the f levels of uranium, so the transitions from or to them are unreliable.", "HSE06's own gap with the coupling is 1.63 eV, where this spectrum takes 1.78."]}, "run_times": {"this_property": ["r²SCAN single point, 2 runs (10 atoms): 16 s (50 k-points) and 25 s (5×5×5 k-mesh) on 4 vCPUs (Intel Xeon).", "r²SCAN single point with band energies, 2 runs (10 atoms, 50 k-points): 13 s (bands at 16 k-points) and 22 s (bands at 41 k-points) on 4 vCPUs (Intel Xeon).", "HSE06 single point with band energies (10 atoms, 4×4×4 k-mesh, bands at 2 k-points): 1.8 min on 16 vCPUs (Intel Xeon).", "r²SCAN+SOC single point with band energies (10 atoms, 50 k-points, with a search for the band edges over many further k-points): 15 s on 16 vCPUs (Intel Xeon).", "r²SCAN+SOC single point with independent-particle optics (10 atoms, 4×4×4 k-mesh, 12×12×12 k-mesh for the optics, 134 empty bands): 35 min on 16 vCPUs (Intel Xeon).", "r²SCAN single point with independent-particle optics (10 atoms, 4×4×4 k-mesh, 12×12×12 k-mesh for the optics, 111 bands): 66 s on 16 vCPUs (Intel Xeon).", "r²SCAN single point with independent-particle optics (10 atoms, 4×4×4 k-mesh, 111 bands, k·p interpolation between the k-points): 82 s on 4 vCPUs (Intel Xeon).", "Together these used 10 vCPU-hours."]}}